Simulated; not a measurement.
{"material": "amorphous SiO₂/largely crystalline HfO₂ with an oxide layer of 75% Ca and 25% W", "family": "dipole layers between amorphous silica and largely crystalline hafnia", "design": {"dopant": "W", "codopant": "Ca", "share": 75}, "added_cations_1e14_per_cm2": {"Ca": 5.44, "W": 1.81}, "method": "Learned potentials made this structure. NEP89 quenched the two films, and PET-MAD relaxed them, and then, with every mass set to 25 u, melted the middle of the stack at 5000 K, held it at 3200 K for 4.5 ps, cooled it to 1400 K in 9 ps and then to 100 K, and relaxed it. r²SCAN at 500 eV (PAW, Γ point, dipole correction) then relaxed it for up to 12 steps, towards 0.12 eV/Å. Atoms tagged 0 stayed where the potentials put them, and those tagged 2 moved as one body. The undoped stacks' and crystalline oxides' values were calculated beforehand in the DFT code, with the same PAW files. A threshold shift is the vacuum step of a blank, which is the same stack with a layer of HfO₂, less this stack's.", "check_against_measurements": "This method missed its check: for six elements, differences between mean shifts were 0.32 V off, where 0.25 was allowed and predicting no change gives 0.44. That supports a large change's direction, and not its size. The other quantities are unchecked. No measured shift was compared for Ca. No measured shift was compared for W.", "limits": "There is no silicon channel, gate metal or fixed charge, and the layer was put at the interface by hand. The potentials have no explicit long-range electrostatics. PET-MAD's energies favour large dipoles more than r²SCAN's do, so it probably exaggerates differences between layers. The slab's free faces can set its gap. The melt's height is fixed by an assumed volume for each oxide, which the added thickness mostly repeats.", "note": "This is one small glass. Its step scatters from glass to glass by 0.6 to 1.2 V, depending on the layer, so only the mean of many is a prediction. A state's shares are as the DFT code divides it among the atoms, and another division would give other shares.", "zero_of_the_shifts": "The blank only adds HfO₂ to HfO₂, which should shift nothing, yet its vacuum step lies 0.26 ± 0.05 V from that of the stack with no layer, for an unknown cause. So the zero of these shifts is unsure by about that much, and those from the blank were mostly more negative than the measured ones.", "threshold_shift_of_all_cells_V": {"mean": -0.67, "standard_error": 0.084, "cells": 128, "mean_from_the_stack_with_no_layer": -0.406}, "r2SCAN": {"vacuum_step_hafnia_less_silica_eV": -0.009, "slab_gap_eV": 3.358, "highest_filled_state_shares": {"Si": 0.0, "O": 0.95, "Hf": 0.04, "Ca": 0.01, "W": 0.0}, "lowest_empty_state_shares": {"Si": 0.01, "O": 0.4, "Hf": 0.04, "Ca": 0.01, "W": 0.55}, "threshold_shift_V": -1.41, "largest_force_left_eV_per_angstrom": 0.105, "dopants": {"Ca": {"effective_coordination_number": 5.59, "oxygen_bond_angstrom": 2.37, "share_of_its_oxygens_on_Si": 0.37, "share_of_its_oxygens_on_Hf": 0.6}, "W": {"effective_coordination_number": 4.75, "oxygen_bond_angstrom": 1.857, "share_of_its_oxygens_on_Si": 0.09, "share_of_its_oxygens_on_Hf": 0.64}}, "Si_O_Si_bridges": 44, "oxygens_on_one_Si": 8, "O_O_bonds": 0}, "structure_from_the_learned_potentials": {"cell_angstrom": [10.5, 10.5, 29.0], "elements": "Si O O Si Si Si Si O O Si Si O Si O O O O O O Si O O Si O O O O Si O Si O Si O O O O O O Si O O O Si O Si O Si Si O Si O Si Si O O Si O O O O O O O Si O Si O O O O O O O O O Hf Hf Hf O O O Hf O Hf O Hf O Hf Hf Hf O O O Hf O O Hf Hf O O Hf Hf O O O Hf O O Hf O O Hf O O O O O Hf Hf O O Hf O O Hf O O Hf Hf O O O O O O O O O O O Hf O O O Ca O Ca O O Ca O Ca Ca O W O O W O O O O Ca O", "tags": "00011000001101010111011001100101111101110100111110001101111001001010101012121222221222212211211211212121112211121121212211221222211121121121112211111111111111111111", "positions_angstrom": [[0.76, 0.581, 5.829], [4.452, 4.374, 7.994], [8.65, 3.185, 6.718], [3.695, 3.386, 11.914], [9.981, 5.275, 10.189], [4.683, 7.5, 6.528], [5.706, 1.906, 5.921], [0.191, 9.733, 6.535], [2.17, 0.05, 5.176], [8.631, 1.666, 6.128], [7.158, 5.873, 10.73], [4.349, 7.841, 10.457], [9.533, 9.768, 7.678], [0.661, 5.348, 13.585], [4.379, 6.017, 5.915], [0.684, 4.57, 11.053], [1.183, 1.844, 6.754], [1.201, 0.807, 10.375], [8.732, 5.631, 11.137], [8.717, 1.117, 13.035], [5.341, 3.475, 5.656], [5.466, 10.098, 9.472], [6.592, 3.581, 12.496], [3.704, 10.429, 7.431], [3.813, 7.754, 7.884], [3.434, 10.131, 11.234], [10.5, 6.77, 9.796], [9.352, 4.511, 7.321], [2.787, 3.875, 6.018], [1.489, 5.319, 12.248], [4.206, 8.718, 5.538], [6.305, 5.548, 15.025], [9.946, 9.941, 9.202], [7.384, 6.771, 14.868], [6.639, 4.554, 13.762], [7.839, 10.386, 13.67], [7.197, 1.58, 5.378], [5.679, 9.334, 12.183], [3.27, 4.328, 9.079], [6.428, 6.768, 11.82], [8.646, 0.603, 7.371], [3.983, 3.866, 10.422], [1.56, 3.396, 6.965], [2.054, 3.38, 8.51], [3.262, 7.412, 9.311], [2.982, 4.706, 12.579], [0.925, 7.775, 10.662], [2.748, 0.991, 10.708], [1.976, 8.343, 9.58], [7.62, 7.162, 7.677], [9.89, 1.242, 5.135], [4.726, 0.668, 8.461], [4.843, 9.395, 10.836], [2.746, 2.105, 11.893], [8.622, 8.436, 7.674], [10.38, 10.435, 10.662], [7.156, 6.576, 9.201], [3.704, 1.456, 9.471], [6.635, 4.314, 11.039], [9.582, 4.357, 8.917], [0.354, 4.46, 6.686], [0.221, 9.013, 11.41], [4.675, 0.869, 5.201], [4.265, 4.461, 6.37], [9.267, 0.704, 11.515], [3.661, 10.243, 5.806], [2.804, 5.863, 9.376], [8.454, 5.859, 7.092], [1.775, 6.888, 11.779], [5.608, 1.663, 7.538], [7.545, 2.29, 12.691], [6.298, 7.531, 6.79], [2.322, 5.278, 20.05], [6.585, 1.644, 23.862], [7.706, 8.673, 19.894], [5.147, 1.643, 22.337], [5.838, 1.676, 18.211], [10.403, 5.139, 22.332], [6.26, 10.392, 22.05], [9.03, 5.138, 23.801], [3.734, 6.899, 21.857], [10.397, 1.643, 22.334], [2.294, 7.182, 14.717], [5.145, 8.645, 22.342], [3.732, 10.396, 21.854], [7.733, 10.392, 23.435], [8.992, 3.383, 21.849], [3.559, 6.921, 19.721], [7.735, 6.891, 23.435], [7.736, 3.388, 23.433], [2.338, 8.725, 19.546], [9.984, 3.74, 18.139], [3.774, 8.648, 23.814], [3.652, 7.3, 16.355], [7.597, 5.191, 19.996], [8.985, 6.893, 21.85], [3.497, 10.394, 19.844], [8.949, 10.28, 19.66], [1.333, 8.644, 23.862], [10.15, 5.189, 20.236], [2.483, 6.893, 23.439], [8.84, 3.524, 19.72], [6.268, 3.392, 22.041], [9.774, 1.667, 20.117], [10.286, 10.26, 18.018], [3.383, 3.417, 19.679], [1.019, 3.391, 22.042], [6.591, 5.139, 23.862], [0.897, 5.173, 18.566], [2.428, 1.108, 16.619], [5.325, 1.148, 16.163], [2.484, 3.391, 23.436], [2.102, 3.685, 18.135], [4.538, 10.479, 18.16], [1.012, 6.893, 22.049], [4.796, 8.594, 20.223], [1.01, 10.394, 22.048], [8.661, 6.954, 19.808], [2.48, 10.394, 23.438], [9.026, 8.643, 23.805], [7.373, 6.736, 18.093], [8.528, 7.13, 16.538], [3.776, 1.644, 23.811], [3.741, 3.39, 21.853], [6.161, 4.997, 18.482], [6.26, 6.894, 22.051], [1.339, 5.14, 23.862], [10.397, 8.644, 22.334], [5.152, 5.14, 22.338], [10.244, 8.61, 20.128], [7.219, 3.153, 18.592], [4.89, 8.79, 16.109], [8.982, 10.394, 21.848], [4.871, 5.194, 20.168], [4.968, 1.617, 20.149], [6.586, 8.642, 23.865], [2.098, 6.723, 17.812], [3.659, 10.473, 14.412], [1.333, 1.646, 23.863], [7.388, 0.47, 18.597], [0.862, 8.529, 18.141], [4.8, 6.198, 14.872], [3.779, 5.142, 23.807], [9.026, 1.638, 23.808], [5.689, 0.669, 13.765], [2.386, 1.557, 19.739], [7.667, 8.215, 13.048], [9.82, 1.444, 14.099], [9.981, 6.923, 18.206], [9.471, 10.295, 15.628], [9.877, 7.777, 13.64], [4.315, 7.06, 12.804], [6.232, 8.831, 18.157], [0.119, 8.257, 16.071], [0.462, 6.913, 14.727], [6.504, 4.85, 16.441], [4.739, 3.446, 18.2], [3.75, 0.024, 16.179], [5.071, 2.901, 12.619], [8.005, 8.943, 16.56], [10.077, 5.795, 15.812], [4.697, 6.667, 18.018], [0.843, 1.862, 18.087], [2.543, 9.054, 16.845]]}, "structure_after_r2SCAN": {"cell_angstrom": [10.5, 10.5, 29.0], "elements": "Si O O Si Si Si Si O O Si Si O Si O O O O O O Si O O Si O O O O Si O Si O Si O O O O O O Si O O O Si O Si O Si Si O Si O Si Si O O Si O O O O O O O Si O Si O O O O O O O O O Hf Hf Hf O O O Hf O Hf O Hf O Hf Hf Hf O O O Hf O O Hf Hf O O Hf Hf O O O Hf O O Hf O O Hf O O O O O Hf Hf O O Hf O O Hf O O Hf Hf O O O O O O O O O O O Hf O O O Ca O Ca O O Ca O Ca Ca O W O O W O O O O Ca O", "tags": "00011000001101010111011001100101111101110100111110001101111001001010101012121222221222212211211211212121112211121121212211221222211121121121112211111111111111111111", "positions_angstrom": [[0.76, 0.581, 5.829], [4.452, 4.374, 7.994], [8.65, 3.185, 6.718], [3.721, 3.415, 11.92], [9.993, 5.28, 10.193], [4.683, 7.5, 6.528], [5.706, 1.906, 5.921], [0.191, 9.733, 6.535], [2.17, 0.05, 5.176], [8.631, 1.666, 6.128], [7.178, 5.956, 10.732], [4.372, 7.861, 10.45], [9.533, 9.768, 7.678], [0.782, 5.44, 13.666], [4.379, 6.017, 5.915], [0.68, 4.596, 11.093], [1.183, 1.844, 6.754], [1.246, 0.829, 10.355], [8.741, 5.642, 11.129], [8.802, 1.29, 12.931], [5.341, 3.475, 5.656], [5.486, 10.101, 9.446], [6.611, 3.702, 12.472], [3.704, 10.429, 7.431], [3.813, 7.754, 7.884], [3.455, 10.132, 11.214], [10.502, 6.777, 9.781], [9.352, 4.511, 7.321], [2.787, 3.875, 6.018], [1.507, 5.354, 12.277], [4.206, 8.718, 5.538], [6.42, 5.748, 14.959], [9.984, 9.965, 9.176], [7.532, 6.927, 14.764], [6.674, 4.693, 13.721], [7.971, 10.552, 13.6], [7.197, 1.58, 5.378], [5.731, 9.423, 12.156], [3.272, 4.33, 9.084], [6.501, 6.898, 11.806], [8.646, 0.603, 7.371], [3.992, 3.854, 10.411], [1.56, 3.396, 6.965], [2.054, 3.38, 8.51], [3.273, 7.418, 9.321], [3.015, 4.748, 12.553], [0.923, 7.793, 10.646], [2.784, 1.006, 10.718], [1.984, 8.349, 9.565], [7.62, 7.162, 7.677], [9.89, 1.242, 5.135], [4.726, 0.668, 8.461], [4.874, 9.418, 10.826], [2.79, 2.121, 11.894], [8.622, 8.436, 7.674], [10.415, 10.48, 10.627], [7.164, 6.617, 9.192], [3.727, 1.467, 9.467], [6.59, 4.428, 11.01], [9.582, 4.357, 8.917], [0.354, 4.46, 6.686], [0.217, 9.048, 11.369], [4.675, 0.869, 5.201], [4.265, 4.461, 6.37], [9.3, 0.803, 11.418], [3.661, 10.243, 5.806], [2.819, 5.866, 9.378], [8.454, 5.859, 7.092], [1.778, 6.912, 11.752], [5.608, 1.663, 7.538], [7.597, 2.43, 12.608], [6.298, 7.531, 6.79], [2.418, 5.689, 19.879], [6.7, 2.047, 23.728], [7.817, 9.065, 19.745], [5.262, 2.046, 22.202], [5.94, 2.045, 18.076], [10.517, 5.542, 22.198], [6.374, 10.795, 21.915], [9.145, 5.54, 23.666], [3.848, 7.302, 21.723], [10.512, 2.046, 22.199], [2.459, 7.43, 14.566], [5.26, 9.048, 22.208], [3.846, 10.799, 21.72], [7.847, 10.795, 23.3], [9.106, 3.786, 21.715], [3.665, 7.324, 19.599], [7.85, 7.294, 23.3], [7.851, 3.791, 23.298], [2.452, 9.118, 19.393], [10.059, 4.122, 18.002], [3.889, 9.051, 23.68], [3.784, 7.67, 16.23], [7.704, 5.583, 19.892], [9.1, 7.296, 21.716], [3.616, 10.788, 19.719], [9.058, 10.669, 19.518], [1.448, 9.046, 23.727], [10.265, 5.587, 20.087], [2.597, 7.296, 23.305], [8.951, 3.916, 19.604], [6.383, 3.794, 21.907], [9.881, 2.053, 19.967], [10.39, 10.63, 17.85], [3.467, 3.822, 19.544], [1.134, 3.794, 21.907], [6.706, 5.542, 23.728], [0.979, 5.56, 18.384], [2.5, 1.514, 16.49], [5.411, 1.512, 16.024], [2.599, 3.794, 23.301], [2.19, 4.069, 17.997], [4.626, 10.841, 18.007], [1.126, 7.296, 21.914], [4.904, 8.995, 20.087], [1.124, 10.797, 21.914], [8.762, 7.344, 19.691], [2.595, 10.797, 23.304], [9.141, 9.046, 23.67], [7.472, 7.09, 17.965], [8.646, 7.412, 16.427], [3.89, 2.046, 23.676], [3.855, 3.792, 21.719], [6.269, 5.355, 18.404], [6.375, 7.297, 21.917], [1.454, 5.543, 23.727], [10.511, 9.047, 22.2], [5.266, 5.543, 22.203], [10.357, 9.025, 19.985], [7.302, 3.507, 18.548], [4.991, 9.167, 15.897], [9.097, 10.797, 21.713], [4.968, 5.589, 20.04], [5.091, 1.964, 20.005], [6.701, 9.045, 23.73], [2.197, 7.113, 17.637], [3.692, 10.863, 14.293], [1.448, 2.049, 23.729], [7.506, 0.829, 18.397], [0.976, 8.908, 18.006], [4.937, 6.446, 14.834], [3.894, 5.545, 23.672], [9.14, 2.041, 23.673], [5.824, 0.777, 13.748], [2.497, 1.949, 19.606], [7.761, 8.371, 12.998], [9.919, 1.701, 13.948], [10.078, 7.339, 18.089], [9.599, 10.634, 15.556], [9.961, 7.794, 13.554], [4.319, 7.135, 12.797], [6.349, 9.204, 17.994], [0.272, 8.562, 15.895], [0.62, 7.117, 14.691], [6.648, 5.088, 16.381], [4.833, 3.817, 18.084], [3.803, 0.416, 16.056], [5.114, 2.984, 12.619], [8.122, 9.213, 16.362], [10.315, 6.055, 15.894], [4.81, 7.074, 17.892], [0.925, 2.253, 17.977], [2.652, 9.432, 16.699]]}, "run_times": ["melt and quench of 2 cells with the learned potential PET-MAD, 64 runs (164 atoms): 2,000 to 4,723 s each on 4 vCPUs (AMD EPYC, Intel Xeon).", "r²SCAN relaxation, 128 runs (164 atoms): 108 to 701 s each on 16 vCPUs (AMD EPYC, Intel Xeon).", "HSE06 single point, 4 runs (164 atoms): 412 to 460 s each on 16 vCPUs (AMD EPYC)."]}